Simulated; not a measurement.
{"title": "Rh dissolved in TiSi₂", "series": ["Guests in TiSi₂, between the sites", "Guests in TiSi₂, on the Si site", "Guests in TiSi₂, on the Ti site", "Rh in silicides, between the sites", "Rh in silicides, on a metal's site", "Rh in silicides, on a non-metal's site"], "method": "Plane-wave PAW DFT in our DFT code, in a neutral periodic cell of the ideal crystal, of fixed size, at 0 K, with no zero-point energy or spin–orbit coupling. The learned potential PET-OMat-S 1.0 proposed starting structures, and gives none of the values. r²SCAN relaxed them with quicker settings: a 2×2×2 k-mesh, a smearing of 0.2 eV, coarser grids, larger cores for a host's late metals, and plane waves that fade out around 390 eV. r²SCAN's energies are single points at those structures, on a 6×6×5 mesh (interpolated from a coarser one) with that cutoff at 450 eV and a search for lower electronic and magnetic states, and are extrapolated from a smearing of 0.1 eV to none. PBEsol, RPBE and optB86b-vdW gave single points on the coarse mesh, with spin only where r²SCAN has moments and with those structures stretched to each one's own lattice, and take r²SCAN's correction for the mesh.", "definitions": "A solution energy is that of putting one guest atom in the crystal, and is positive where that costs energy. The guest comes from face-centred cubic Rh. A removed host atom goes to a reservoir at either of two limits. Each is where the host meets that pure element (hexagonal close-packed Ti; diamond-cubic Si) or, if that comes first, where the other element's vacancies cost nothing. Each method has its own limits, which are named as in r²SCAN. These are outer bounds, which ignore antisites, the host's other compounds and any that the guest would form. A relaxation volume is by how much the defect would swell the crystal at a fixed shape (which the bulk modulus also assumes), from the cell's pressure. The strain energy is roughly what that swelling would take off the solution energy, and hasn't been taken off. A route's highest saddle includes the making of any vacancy, and so is its activation energy in equilibrium, along its easiest direction. Routes and sites that aren't listed aren't compared, and may be lower.", "known_errors": "These solution energies haven't been checked against measurements. Interstitials' barriers in compounds haven't been checked against measurements. In compounds, activation energies were on average 51% off the measured ones, and 9 of 10 were too high. That misses our mark for the values. In tests, a final mesh 1.6 times as dense moved 9 solution energies by 0.03 eV on average (0.9% of their size, and 0.06 eV at most). Cells of twice the size moved 15 solution energies by 0.05 eV on average (1.4% of their size, and 0.19 eV at most). VASP in our DFT code's place moved 9 solution energies by 0.01 eV on average (0.3% of their size, and 0.03 eV at most).", "doubts": ["Some of these results are doubtful; see the notes after them."], "host": {"name": "TiSi₂", "structure": "the C54 phase", "space_group": "Fddd (70)", "r²SCAN lattice constants, Å": [4.779, 8.227, 8.523], "r²SCAN bulk modulus, GPa": 151, "supercell": "96 sites, at least 11.85 Å from their images", "formation energy, eV per atom": {"r²SCAN": -0.53, "PBEsol": -0.67, "RPBE": -0.52, "optB86b-vdW": -0.55}, "r²SCAN mean Bader charges, e": {"Ti": 1.25, "Si": -0.62}, "r²SCAN chemical potentials, in eV from the pure elements'": {"Ti-rich": {"Ti": 0.0, "Si": -0.79}, "Si-rich": {"Ti": -1.59, "Si": 0.0}}}, "sites": {"on the Ti site": {"solution energy, eV": {"against pure Ti": {"r²SCAN": 0.64, "PBEsol": 0.58, "RPBE": 0.55, "optB86b-vdW": 0.64}, "Ti-rich": {"r²SCAN": 0.64, "PBEsol": 0.58, "RPBE": 0.55, "optB86b-vdW": 0.64}, "Si-rich": {"r²SCAN": -0.95, "PBEsol": -1.43, "RPBE": -1.0, "optB86b-vdW": -1.01}}, "agreement": "r²SCAN, PBEsol, RPBE and optB86b-vdW put its value against pure Ti from 0.55 to 0.64 eV, a spread of 14% of r²SCAN's value.", "in r²SCAN": {"guest's nearest atoms' distances, Å": {"Si": [2.54, 2.54, 2.54, 2.54, 2.81, 2.81, 2.81, 2.81, 2.85, 2.85], "Ti": [3.21, 3.21, 3.21, 3.21]}, "guest's Bader charge, e": -0.77, "guest's Bader volume, Å³": 17.6, "guest's moment, μB": 0.0, "relaxation volume, Å³": -4.1, "those distances in the perfect crystal, Å": {"Si": [2.55, 2.55, 2.55, 2.55, 2.74, 2.74, 2.74, 2.74, 2.78, 2.78], "Ti": [3.19, 3.19, 3.19, 3.19]}, "guest's distance from the site, Å": 0.0, "largest move of a host atom, Å": 0.08, "strain energy of the fixed cell, eV": 0.01, "atoms around the guest (x y z from it, Å)": "Si -1.20 -0.76 -2.10; Si 1.20 0.76 -2.10; Si -1.20 0.76 2.10; Si 1.20 -0.76 2.10; Si -2.44 1.38 -0.03; Si -2.44 -1.38 0.03; Si 2.44 -1.38 -0.03; Si 2.44 1.38 0.03; Si 0.00 -2.85 0.00; Si 0.00 2.85 0.00; Ti -1.19 2.08 -2.14; Ti 1.19 -2.08 -2.14; Ti -1.19 -2.08 2.14; Ti 1.19 2.08 2.14"}}, "on the Si site": {"solution energy, eV": {"against pure Si": {"r²SCAN": 0.89, "PBEsol": 1.14, "RPBE": 0.81, "optB86b-vdW": 0.92}, "Ti-rich": {"r²SCAN": 0.1, "PBEsol": 0.14, "RPBE": 0.04, "optB86b-vdW": 0.09}, "Si-rich": {"r²SCAN": 0.89, "PBEsol": 1.14, "RPBE": 0.81, "optB86b-vdW": 0.92}}, "agreement": "r²SCAN, PBEsol, RPBE and optB86b-vdW put its value against pure Si from 0.81 to 1.14 eV, a spread of 37% of r²SCAN's value.", "in r²SCAN": {"guest's nearest atoms' distances, Å": {"Si": [2.51, 2.51, 2.59, 2.73, 2.74, 3.16, 3.16, 3.22, 3.22], "Ti": [2.61, 2.61, 2.72, 2.72, 2.8]}, "guest's Bader charge, e": -1.02, "guest's Bader volume, Å³": 17.5, "guest's moment, μB": 0.0, "relaxation volume, Å³": 3.9, "those distances in the perfect crystal, Å": {"Si": [2.52, 2.52, 2.67, 2.79, 2.79, 3.19, 3.19, 3.19, 3.19], "Ti": [2.55, 2.55, 2.74, 2.74, 2.78]}, "guest's distance from the site, Å": 0.02, "largest move of a host atom, Å": 0.07, "strain energy of the fixed cell, eV": 0.01, "atoms around the guest (x y z from it, Å)": "Si -1.16 0.60 2.15; Si 1.16 0.60 -2.15; Si 0.00 2.59 0.00; Ti -1.20 -0.76 -2.19; Ti 1.21 -0.76 2.19; Ti -2.38 1.31 0.00; Ti 2.39 1.31 0.00; Si -2.33 -1.43 0.02; Si 2.33 -1.43 -0.02; Ti 0.00 -2.80 0.00; Si -1.17 2.01 -2.14; Si 1.17 2.01 2.14; Si -1.19 -2.09 2.14; Si 1.20 -2.09 -2.14"}}, "added, as an interstitial": {"solution energy, eV": {"r²SCAN": 1.42, "PBEsol": 1.79, "RPBE": 1.46, "optB86b-vdW": 1.55}, "agreement": "r²SCAN, PBEsol, RPBE and optB86b-vdW put it from 1.42 to 1.79 eV, a spread of 26% of r²SCAN's value.", "in r²SCAN": {"form": "The guest lies off the sites, 1.56 Å from the nearest. Empty or shared sites: Si (1.6 Å from the guest), Si (1.6 Å from the guest). An atom of Si lies off the sites, 2.19 Å from the guest. An atom of Si lies off the sites, 2.19 Å from the guest.", "guest's nearest atoms' distances, Å": {"Si": [2.19, 2.19, 2.25, 2.25], "Ti": [2.61, 2.61, 2.79, 2.79]}, "guest's Bader charge, e": -2.43, "guest's Bader volume, Å³": 20.6, "guest's moment, μB": 0.0, "relaxation volume, Å³": 25.6, "atoms around the guest (x y z from it, Å)": "Si 1.82 0.49 1.12; Si -1.82 -0.48 1.12; Si 0.12 -1.59 -1.60; Si -0.11 1.59 -1.60; Ti 1.26 -2.18 0.72; Ti -1.26 2.18 0.72; Ti -2.39 -0.01 -1.42; Ti 2.40 0.01 -1.42; Ti 0.00 0.00 2.89", "strain energy of the fixed cell, eV": 0.23}}}, "compared": {"Ti-rich": {"lowest of these sites": {"r²SCAN": "Si site", "PBEsol": "Si site", "RPBE": "Si site", "optB86b-vdW": "Si site"}, "each route's highest saddle over the guest on its lowest site, eV": {"as an interstitial": {"r²SCAN": 2.37, "PBEsol": 2.65, "RPBE": 2.44, "optB86b-vdW": 2.48}, "by Ti vacancies": {"r²SCAN": 8.26, "PBEsol": 8.29, "RPBE": 7.7, "optB86b-vdW": 7.99}, "by Si vacancies": {"r²SCAN": 1.83, "PBEsol": 2.14, "RPBE": 1.77, "optB86b-vdW": 1.9}}, "lowest of these routes": {"r²SCAN": "by Si vacancies", "PBEsol": "by Si vacancies", "RPBE": "by Si vacancies", "optB86b-vdW": "by Si vacancies"}}, "Si-rich": {"lowest of these sites": {"r²SCAN": "Ti site", "PBEsol": "Ti site", "RPBE": "Ti site", "optB86b-vdW": "Ti site"}, "each route's highest saddle over the guest on its lowest site, eV": {"as an interstitial": {"r²SCAN": 3.42, "PBEsol": 4.21, "RPBE": 3.48, "optB86b-vdW": 3.58}, "by Ti vacancies": {"r²SCAN": 6.13, "PBEsol": 5.83, "RPBE": 5.64, "optB86b-vdW": 5.79}, "by Si vacancies": {"r²SCAN": 4.46, "PBEsol": 5.71, "RPBE": 4.36, "optB86b-vdW": 4.65}}, "lowest of these routes": {"r²SCAN": "as an interstitial", "PBEsol": "as an interstitial", "RPBE": "as an interstitial", "optB86b-vdW": "as an interstitial"}}}, "notes_on_the_results": {"doubts": ["The route by Ti vacancies has doubts, which its own record lists.", "The route by Si vacancies has doubts, which its own record lists."]}, "run_times": ["r²SCAN relaxation of the perfect supercell, in our DFT code (96 atoms): 31 s on 16 vCPUs (AMD EPYC).", "r²SCAN single points at the full cutoff, on the fine mesh with a search for lower electronic states, and on the coarse mesh, in our DFT code, 6 runs (96 to 97 atoms): 315 to 924 s each on 16 vCPUs (AMD EPYC, Intel Xeon).", "single points in PBEsol, RPBE, optB86b-vdW, in our DFT code, 4 runs (96 to 97 atoms): 58 to 451 s each on 8 vCPUs (AMD EPYC, Intel Xeon).", "relaxations of a reference crystal or molecule in each functional, in our DFT code, 8 runs (1 to 8 atoms): 6 to 98 s each on 8 vCPUs (AMD EPYC).", "a search for single sites' forms with the learned potential PET-OMat-S 1.0, which only proposes structures, 2 runs (96 atoms): 39 to 41 s each on 4 vCPUs (AMD EPYC).", "r²SCAN relaxations of one site, in our DFT code, 2 runs (96 atoms): 139 to 146 s each on 8 vCPUs (Intel Xeon).", "a search for forms and paths with the learned potential PET-OMat-S 1.0, which only proposes structures (97 atoms): 465 s on 8 vCPUs (Intel Xeon).", "a stretch of the search for the lowest path, which is many r²SCAN relaxations and elastic bands, in our DFT code (97 atoms): 2,579 s on 16 vCPUs (AMD EPYC)."]}